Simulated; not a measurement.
{"title": "Selective deposition: binding and first reactions of Hf(NEtMe)₄ [tetrakis(ethylmethylamido)hafnium] on amorphous SiO₂ with 4.1 Si–CH₃ per nm²", "notation": "A star marks what is bound to the surface. NEtMe is ethylmethylamido.", "series": [{"series": "Selective deposition: Hf(NEtMe)₄ [tetrakis(ethylmethylamido)hafnium] on each surface", "what_changes": "the surface"}, {"series": "Selective deposition: each precursor on amorphous SiO₂ with 4.1 Si–CH₃ per nm²", "what_changes": "the precursor"}], "method": {"slab": "The slab was cut from a glass that the learned potential PET-MAD-S 1.6 quenched from the melt, and that r²SCAN+rVV10 relaxed to zero stress. Its lower part is held, and the cut bonds there are capped with H or OH. That potential chose which silanols to condense, and annealed the top, and r²SCAN+rVV10 then chose among several forms. CH₃ took the place of every silanol's OH, and one Si bears two. For this record DFT relaxed all but the 34 held atoms of the slab's 113 (Si₂₉C₆H₂₄O₅₄), in a periodic cell of 12.05 by 12.04 Å at 91° (1.45 nm²) that is 35 Å high.", "dft": "Plane-wave PAW DFT, with a cutoff of 540 eV (around which the plane waves fade out), the Γ point alone, Gaussian smearing of 0.01 eV and a dipole correction. Each gas is one molecule in a box, at the same cutoff. Structures were converged on r²SCAN+rVV10's own forces, to 0.03 eV/Å unless a doubt says otherwise, by our optimiser, in which a learned potential only chooses the next point. Each energy is then a single point with a search for lower electronic states, magnetic ones included. The values in HSE06-D3(BJ), optB88-vdW, rev-vdW-DF2 and ωB97M-V are such single points on r²SCAN+rVV10's structures, and not those methods' own minima or saddles.", "search_for_poses": "Poses of the whole molecule were proposed by the learned potential PET-MAD-S 1.6.0 and another learned potential, from 240 starts and by brief heating. DFT relaxed 7 of the lowest. The bound state is the lowest that stayed whole, of those and of the reactions' own starts, and a lower one may exist.", "search_for_reactions": "The sorts of reaction were chosen by rule, from the molecule's groups and the face's sites. Each was searched with the potential PET-MAD (PET-MAD-S 1.6, learned from r²SCAN without spin), with D3(BJ) added, from many docked starts at a few sites of each kind and from the lowest poses, by climbing from half-made bonds and by driving them. A second search with a learned potential proposed further paths. DFT followed the likeliest paths of the likeliest sorts, going by their tops and by how firmly their products are held. A product is its own path's, and a lower one may lie at another site. A saddle has a negative curvature in DFT, and was followed down on both sides. No barrier was searched for between the gas, the bound state and a path's own start. A lower path, or another reaction altogether, may exist.", "warnings": "The optimiser's points go through the program's interface for dynamics, which can warn of a trajectory's energy whenever the search jumps to an unrelated structure. A real change of electronic state at a given structure shows against its single point, and is then listed as a doubt.", "states": "All of these are r²SCAN+rVV10's, unless a key names another method. An atom's number is its place in the cell, and a bonded neighbour is any atom within about 1.3 times the sum of the covalent radii, which at a saddle can be a mere contact. Energies count from the surface before the step, with any arriving gas far away. An imaginary wavenumber is from DFT's curvature along a direction that the optimiser's model gave, so its size is a lower limit. A slab's gap and edges are those of the whole thin slab at its k-points, surface states and underside included, so they aren't the material's own. Where a molecule has no bound empty level, its LUMO is a state of its box. The dipole is the whole cell's, and is positive where its positive end is on top. Lists of vibrations hold the other atoms still, and so can give a smaller imaginary one. Positions are those of the molecule and the atoms that hold it, with the vacuum along +z."}, "known_errors": ["This method's transition states missed our check against measurements: r²SCAN+rVV10 put 18 of 19, mostly of small molecules on silicon and metals, lower against the gas than experiments do, and was off by 0.38 eV on average (76% of their mean size, or 3.7 decades in a rate at 250 °C), and rev-vdW-DF2 by 0.30 eV (59%). A second check judged r²SCAN+rVV10's mean errors by pass marks that we fixed beforehand. Its measurements are mostly of small molecules, and its desorptions mostly of weakly bound ones, near 200 K. The 55 free-energy barriers to desorption from metals were 22% off, mostly too high, which passes, but is no better than guessing one value for all (rev-vdW-DF2 was 30% off, mostly too low, and misses). Without Au and Ag r²SCAN+rVV10's error is 32%, which would miss. The 31 on bare oxides and graphite were 18% off, which passes (rev-vdW-DF2 was 29% off, and misses). The 20 prefactors of desorption were 1.5 decades off, mostly too high, which only just passes, but is no better than guessing one value for all. The 16 free-energy barriers to a first reaction on metals were 26% off, mostly too low, which misses (rev-vdW-DF2 was 26% off, mostly too low, and misses). The 14 free-energy barriers to a layer's decomposition on metals were 51% off, mostly too high, which misses, and is no better than guessing one value for all (rev-vdW-DF2 was 50% off, and misses). The worst was four times too high, in a perfect layer that left its fragments no free site, and 3 more layers gave no value. The 10 chances that a precursor reacts at a collision were 4.2 decades off, too high in 8, which misses, and is no better than guessing one value for all (rev-vdW-DF2 was 4.0 decades off, too high in 8, and misses). About half of those references are our estimates from the dose that saturates a face, whereas the calculation is for its best site. The 12 chances that H₂ or CH₄ reacts at a collision with a metal were 1.6 decades off, too high in 12, which passes (rev-vdW-DF2 was 1.0 decades off, too high in 10, and passes). The 43 full layers' densities were 27% off, which misses. On metals the outcome was right for 42 of 43 molecules that react on heating, and 18 of 27 that leave whole, which misses. Another 5 of its slowest cases hadn't ended. No rate was checked for a precursor of Mo, Ru or Hf, on a native oxide, or for any precursor on a layer.", "In r²SCAN+rVV10, 39 bound states moved by 0.02 eV on average (1% of the binding), and by 0.2 eV at most. The tops of 34 fastest reactions moved by 0.11 eV (11% of the barrier): four were lower by 0.1 to 0.5 eV, and three were higher, the worst by 0.8 and 1.2 eV. Once a slower reaction's top fell by 0.5 eV, which made it the fastest. Both searches share their potentials and their rules for sites, so they can miss the same path.", "Outside the rates, energies are electronic ones, extrapolated to no smearing, with no zero-point, thermal or entropy terms and no spin–orbit coupling. They hold for this slab and coverage, and the slab's size wasn't varied for this case.", "The face is one ideal slab, without steps, defects or impurities other than any that its description names, and it carries one such molecule in each cell.", "These are calculated steps on ideal slabs, and no forecast of whether or where a film grows, even where the methods agree. A rule that we built on such steps called 22 of 50 published cases of selective deposition rightly (44%), where always saying “no selectivity” gets 25.", "The methylated SiO₂ slab may not be in its lowest form. "], "doubts": ["This is one patch of 1.5 nm² of one glass, whose sites differ from each other and from other patches'. It has strained small rings, and hollows about 5 Å deep. Its CH₃ are crowded, so taking one off can also release strain."], "binding": {"value": {"quantity": "adsorption energy, which is negative where it binds. With its sign turned it's the barrier to desorption, if none lies in the way of adsorption", "eV": {"r²SCAN+rVV10": -0.86, "HSE06-D3(BJ)": -1.02, "optB88-vdW": -1.23, "rev-vdW-DF2": -0.78, "ωB97M-V": -0.98}, "agreement": "The slab's 5 methods with dispersion agree on the sign, and span 0.45 eV, or 52% of r²SCAN+rVV10's value."}, "relaxed_poses_above_the_lowest_in_r²SCAN+rVV10_eV": "0.00, 0.02, 0.03, 0.04, 0.11, 0.13, 0.14. These are the relaxations' own energies, before any search for a lower magnetic state.", "held_by": "no bond or hydrogen bond, going by distances", "shortest_distances_Å": {"its H to the face's H": 2.14}, "states": {"the surface alone": {"bonded_neighbours_Å": {"O56": "Si62 1.64, Si41 1.65", "H112": "C110 1.09"}, "bader_charges_e": {"O56": -1.68, "H112": 0.01}, "gap_eV": {"r²SCAN+rVV10": 6.15, "HSE06-D3(BJ)": 6.98}, "band_edges_from_the_vacuum_eV": {"r²SCAN+rVV10": {"highest_filled": -7.25, "lowest_empty": -1.11}, "HSE06-D3(BJ)": {"highest_filled": -7.93, "lowest_empty": -0.94}}, "dipole_e_Å": 0.12}, "the free molecule": {"bonded_neighbours_Å": {"Hf114": "N129 2.03, N117 2.04, N153 2.05, N141 2.05", "H119": "C115 1.09", "H121": "C115 1.09"}, "bader_charges_e": {"Hf114": 2.41, "H119": -0.02, "H121": -0.02}, "homo_lumo_gap_eV": {"r²SCAN+rVV10": 4.32, "HSE06-D3(BJ)": 4.78}}, "the bound molecule": {"bonded_neighbours_Å": {"O56": "Si62 1.64, Si41 1.64", "H112": "C110 1.09", "Hf114": "N129 2.02, N117 2.04, N141 2.04, N153 2.05", "H119": "C115 1.09", "H121": "C115 1.09"}, "bader_charges_e": {"O56": -1.68, "H112": 0.02, "Hf114": 2.4, "H119": -0.03, "H121": 0.0, "sum over the atoms from the gas": 0.02}, "gap_eV": {"r²SCAN+rVV10": 3.32, "HSE06-D3(BJ)": 4.15}, "dipole_e_Å": 0.04}}, "vibrations": {"method": "r²SCAN+rVV10, harmonic, with imaginary wavenumbers written as negative", "moving_atoms": "C12H32HfN4", "zero_point_energy_less_the_reactants_eV": 0.04, "wavenumbers_per_cm": [3122, 3110, 3106, 3105, 3097, 3095, 3093, 3085, 3046, 3039, 3033, 3031, 3028, 3025, 3024, 3021, 3021, 3017, 3014, 3001, 2996, 2970, 2965, 2931, 2929, 2928, 2924, 2919, 2912, 2906, 2901, 2900, 1511, 1508, 1505, 1503, 1499, 1498, 1495, 1495, 1485, 1484, 1482, 1481, 1480, 1471, 1471, 1469, 1465, 1461, 1455, 1452, 1444, 1443, 1440, 1437, 1401, 1389, 1382, 1379, 1378, 1374, 1369, 1360, 1337, 1333, 1324, 1295, 1252, 1238, 1234, 1233, 1178, 1176, 1168, 1161, 1140, 1124, 1124, 1121, 1107, 1098, 1097, 1093, 1089, 1071, 1069, 1067, 1035, 1001, 991, 983, 904, 895, 889, 885, 811, 805, 795, 794, 582, 565, 554, 510, 439, 420, 415, 395, 313, 306, 301, 295, 290, 263, 262, 255, 253, 236, 232, 222, 221, 214, 205, 175, 167, 152, 147, 142, 136, 124, 120, 110, 101, 92, 89, 77, 71, 65, 55, 49, 47, 45, 40, 29, 27, 18, 13]}, "positions_Å": "Si41 1.27 3.34 11.67; O56 1.64 4.60 12.65; Si62 1.17 6.16 12.81; C110 7.15 6.07 15.73; H112 6.38 5.33 15.52; Hf114 3.31 4.32 18.54; C115 4.01 3.39 14.55; C116 2.82 3.58 15.48; N117 3.07 3.19 16.86; C118 3.35 1.77 17.01; H119 4.88 3.92 14.94; H120 4.28 2.33 14.45; H121 3.80 3.78 13.56; H122 1.96 3.01 15.09; H123 2.52 4.63 15.47; H124 3.47 1.51 18.06; H125 2.53 1.15 16.62; H126 4.27 1.45 16.49; C127 1.67 8.31 18.42; C128 2.71 7.39 19.05; N129 3.18 6.31 18.20; C130 3.90 6.77 17.02; H131 1.36 9.07 19.13; H132 0.79 7.74 18.11; H133 2.07 8.82 17.54; H134 3.57 8.00 19.37; H135 2.29 6.95 19.96; H136 3.27 7.27 16.29; H137 4.36 5.91 16.50; H138 4.72 7.45 17.29; C139 0.30 2.47 18.92; C140 0.82 3.05 20.22; N141 2.02 3.83 20.06; C142 2.43 4.40 21.33; H143 1.02 1.77 18.48; H144 0.12 3.26 18.19; H145 -0.63 1.93 19.09; H146 0.03 3.68 20.67; H147 0.99 2.23 20.94; H148 3.36 4.98 21.22; H149 2.63 3.63 22.08; H150 1.67 5.08 21.74; C151 6.49 5.67 20.68; C152 6.26 4.99 19.33; N153 5.18 4.02 19.32; C154 5.52 2.79 20.00; H155 7.32 6.37 20.62; H156 6.72 4.94 21.46; H157 5.59 6.22 20.98; H158 7.20 4.51 19.00; H159 6.03 5.77 18.59; H160 5.76 2.94 21.07; H161 6.39 2.29 19.54; H162 4.69 2.08 19.97"}, "reactions": [{"sort": "scission of its Hf–NEtMe bond", "equation": "Hf(NEtMe)₄ → Hf(NEtMe)₃* + NEtMe*, opening one of the face's Si–O bonds", "reacting_bonds": {"where_the_path's_search_began": "with the molecule's Hf brought to an O atom bonded to two Si, and its N to a Si atom bonded to one C and three O, across the bond between those", "bonds_to_form": ["Hf114–O80", "N117–Si79"], "bonds_to_break": ["Hf114–N117", "O80–Si79"]}, "outcome": "One saddle was found on the path. The product has a lower form, which a learned potential found and DFT relaxed, and the way to it wasn't calculated. The reaction energy is that form's.", "doubts": ["Some of these results are doubtful; see the notes after them."], "values": [{"quantity": "barrier, from the bound molecule to the highest saddle", "eV": {"r²SCAN+rVV10": 1.61, "HSE06-D3(BJ)": 1.79, "optB88-vdW": 1.72, "rev-vdW-DF2": 1.69, "ωB97M-V": 1.48}, "agreement": "The slab's 5 methods with dispersion span 0.31 eV, or 19% of r²SCAN+rVV10's value."}, {"quantity": "energy of the highest saddle, from the reactants apart", "eV": {"r²SCAN+rVV10": 0.75, "HSE06-D3(BJ)": 0.77, "optB88-vdW": 0.49, "rev-vdW-DF2": 0.91, "ωB97M-V": 0.5}, "agreement": "The slab's 5 methods with dispersion agree on the sign, and span 0.42 eV, or 56% of r²SCAN+rVV10's value."}, {"quantity": "reaction energy with all the products on the surface, from the reactants apart", "eV": {"r²SCAN+rVV10": -0.5, "HSE06-D3(BJ)": -0.65, "optB88-vdW": -0.9, "rev-vdW-DF2": -0.38, "ωB97M-V": -0.73}, "agreement": "The slab's 5 methods with dispersion agree on the sign, and span 0.52 eV, or 104% of r²SCAN+rVV10's value."}], "notes": ["Where two minima follow each other on the path, the saddle between them wasn't located. They can differ in conformation or in bonding."], "states": [{"state": "the path's start", "is": "a minimum", "energy_eV": -0.65, "lengths_Å": {"Hf114–O80": 4.54, "N117–Si79": 4.6, "Hf114–N117": 2.06, "O80–Si79": 1.65}, "bonded_neighbours_Å": {"Si79": "O70 1.62, O80 1.65, O68 1.67, C90 1.85", "O80": "Si75 1.61, Si79 1.65", "Hf114": "N153 2.03, N129 2.04, N141 2.04, N117 2.06, C154 2.83", "N117": "C118 1.45, C116 1.46, Hf114 2.06"}, "bader_charges_e": {"Si79": 3.23, "O80": -1.68, "Hf114": 2.4, "N117": -1.27, "sum over the atoms from the gas": 0.02}, "gap_eV": {"r²SCAN+rVV10": 3.54, "HSE06-D3(BJ)": 4.31}, "dipole_e_Å": 0.11}, {"state": "the saddle", "is": "a saddle", "energy_eV": 0.75, "lengths_Å": {"Hf114–O80": 2.16, "N117–Si79": 1.89, "Hf114–N117": 2.42, "O80–Si79": 2.18}, "angles_deg": {"N117–Hf114–O80": 64, "Si79–O80–Hf114": 107, "Hf114–N117–Si79": 108, "O80–Si79–N117": 74}, "imaginary_wavenumber_per_cm": 74, "bonded_neighbours_Å": {"Si79": "O70 1.65, O68 1.69, O80 2.18, C90 1.88, N117 1.89", "O80": "Si75 1.61, Si79 2.18, Hf114 2.16", "Hf114": "N141 2.04, N153 2.04, N129 2.09, N117 2.42, O80 2.16", "N117": "C118 1.48, C116 1.50, Si79 1.89, Hf114 2.42"}, "bader_charges_e": {"Si79": 3.18, "O80": -1.59, "Hf114": 2.47, "N117": -1.42, "sum over the atoms from the gas": 0.01}, "gap_eV": {"r²SCAN+rVV10": 3.58, "HSE06-D3(BJ)": 4.3}, "dipole_e_Å": 0.26}, {"state": "intermediate 1", "is": "a minimum", "energy_eV": 0.6, "lengths_Å": {"Hf114–O80": 2.06, "N117–Si79": 1.83, "Hf114–N117": 2.59, "O80–Si79": 2.75}}, {"state": "the path's end", "is": "a minimum", "energy_eV": 0.03, "lengths_Å": {"Hf114–O80": 2.0, "N117–Si79": 1.71, "Hf114–N117": 4.38, "O80–Si79": 3.61}, "bonded_neighbours_Å": {"Si79": "O70 1.63, O68 1.65, N117 1.71, C90 1.82", "O80": "Si75 1.60, Hf114 2.00", "Hf114": "O80 2.00, N141 2.02, N153 2.03, N129 2.06", "N117": "C118 1.45, C116 1.46, Si79 1.71"}, "bader_charges_e": {"Si79": 3.23, "O80": -1.53, "Hf114": 2.48, "N117": -1.53, "sum over the atoms from the gas": -0.06}, "gap_eV": {"r²SCAN+rVV10": 3.8, "HSE06-D3(BJ)": 4.52}, "dipole_e_Å": 0.37}, {"state": "the settled product", "bonded_neighbours_Å": {"Si79": "O70 1.62, O68 1.66, N117 1.72, C90 1.82", "O80": "Si75 1.60, Hf114 2.01", "Hf114": "O80 2.01, N153 2.03, N129 2.03, N141 2.03", "N117": "C118 1.45, C116 1.46, Si79 1.72"}, "bader_charges_e": {"Si79": 3.22, "O80": -1.54, "Hf114": 2.46, "N117": -1.51}, "gap_eV": {"r²SCAN+rVV10": 3.85, "HSE06-D3(BJ)": 4.62}, "dipole_e_Å": 0.29}], "vibrations_at_its_top": {"method": "r²SCAN+rVV10, harmonic, with imaginary wavenumbers written as negative", "moving_atoms": "C13H35HfN4OSi", "zero_point_energy_less_the_reactants_eV": 0.21, "wavenumbers_per_cm": [3151, 3147, 3142, 3129, 3126, 3119, 3115, 3110, 3107, 3107, 3104, 3103, 3101, 3100, 3067, 3050, 3047, 3033, 3030, 3029, 3025, 3019, 3007, 2993, 2986, 2977, 2950, 2930, 2928, 2917, 2915, 2915, 2910, 2897, 2879, 1522, 1521, 1516, 1513, 1510, 1504, 1500, 1499, 1496, 1494, 1492, 1489, 1488, 1485, 1482, 1479, 1476, 1474, 1470, 1467, 1465, 1458, 1449, 1442, 1438, 1430, 1403, 1401, 1399, 1397, 1386, 1383, 1380, 1379, 1339, 1313, 1309, 1305, 1302, 1240, 1233, 1230, 1206, 1165, 1162, 1160, 1152, 1132, 1130, 1124, 1123, 1117, 1111, 1110, 1095, 1089, 1083, 1081, 1057, 1048, 1042, 1031, 987, 901, 890, 885, 867, 851, 842, 828, 819, 814, 809, 805, 711, 639, 614, 534, 527, 507, 497, 484, 430, 428, 422, 410, 404, 387, 385, 365, 354, 348, 332, 320, 318, 301, 292, 287, 282, 277, 272, 262, 257, 250, 246, 233, 224, 219, 211, 200, 189, 175, 173, 158, 152, 146, 140, 139, 127, 117, 111, 93, 84, 80, 73, 64, 45, 38, 27, -20]}, "positions_Å": {"the saddle": "O68 11.72 6.34 13.48; O70 9.59 6.92 15.12; Si75 13.17 8.44 14.42; Si79 11.02 6.11 15.00; O80 12.18 7.87 15.56; C90 10.63 4.32 14.55; Hf114 12.28 7.92 17.72; C115 13.37 4.32 17.93; C116 12.85 4.90 16.62; N117 11.65 5.79 16.75; C118 10.63 5.09 17.55; H119 13.44 5.07 18.72; H120 12.72 3.52 18.30; H121 14.35 3.89 17.77; H122 12.61 4.07 15.96; H123 13.63 5.48 16.13; H124 9.70 5.66 17.55; H125 10.41 4.09 17.17; H126 10.97 4.99 18.58; C127 14.41 7.29 20.62; C128 12.96 6.86 20.78; N129 12.10 7.16 19.65; C130 10.73 6.94 20.09; H131 14.47 8.35 20.40; H132 14.91 6.75 19.81; H133 14.96 7.09 21.54; H134 12.93 5.78 21.02; H135 12.56 7.36 21.68; H136 10.01 7.15 19.29; H137 10.48 7.60 20.94; H138 10.55 5.91 20.43; C139 15.53 6.97 17.17; C140 15.44 8.41 17.63; N141 14.07 8.88 17.77; C142 14.11 10.33 17.97; H143 15.25 6.87 16.12; H144 14.90 6.32 17.77; H145 16.55 6.59 17.27; H146 15.97 8.52 18.59; H147 15.97 9.04 16.91; H148 13.11 10.75 17.98; H149 14.68 10.81 17.17; H150 14.60 10.58 18.93; C151 11.46 10.29 20.26; C152 10.42 10.05 19.18; N153 10.87 9.37 17.97; C154 9.83 9.52 16.95; H155 10.97 10.70 21.15; H156 12.22 11.00 19.94; H157 11.96 9.36 20.53; H158 10.01 11.03 18.87; H159 9.56 9.51 19.61; H160 9.59 10.59 16.82; H161 8.90 9.03 17.25; H162 10.13 9.12 15.99", "the settled product": "O68 11.66 5.84 13.46; O70 9.84 6.27 15.42; Si75 13.16 8.55 14.59; Si79 11.11 5.37 14.96; O80 12.54 8.51 16.06; C90 10.42 3.70 15.06; Hf114 12.93 9.55 17.74; C115 14.77 4.65 16.36; C116 13.33 4.30 16.01; N117 12.38 5.41 16.13; C118 12.08 5.73 17.51; H119 14.86 5.01 17.39; H120 15.40 3.77 16.26; H121 15.15 5.43 15.69; H122 13.00 3.46 16.64; H123 13.32 3.92 14.98; H124 11.81 4.83 18.09; H125 12.92 6.22 18.01; H126 11.23 6.42 17.55; C127 15.54 7.90 17.58; C128 15.03 7.74 19.01; N129 13.75 8.40 19.21; C130 13.20 8.13 20.52; H131 14.86 7.43 16.87; H132 16.52 7.41 17.47; H133 15.67 8.95 17.31; H134 14.93 6.67 19.24; H135 15.77 8.14 19.72; H136 12.25 8.64 20.65; H137 13.88 8.47 21.32; H138 13.04 7.05 20.67; C139 16.51 11.65 18.39; C140 15.03 11.59 18.78; N141 14.14 11.19 17.70; C142 14.13 12.15 16.62; H143 16.70 12.39 17.62; H144 16.86 10.69 18.02; H145 17.12 11.92 19.26; H146 14.91 10.88 19.61; H147 14.72 12.58 19.16; H148 13.44 11.84 15.83; H149 15.11 12.27 16.15; H150 13.80 13.14 16.98; C151 11.70 12.17 19.72; C152 10.64 11.15 19.35; N153 11.14 10.07 18.51; C154 10.07 9.12 18.24; H155 11.27 12.94 20.36; H156 12.12 12.64 18.84; H157 12.52 11.70 20.27; H158 9.80 11.66 18.84; H159 10.21 10.72 20.27; H160 9.20 9.61 17.78; H161 9.72 8.62 19.16; H162 10.40 8.34 17.54"}, "notes_on_the_results": {"doubts": ["Hf114–N117 parted between intermediate 1 and the path's end, where no saddle was located, so the saddles given are those of other parts of the step.", "Another proposed path, which might be lower, came to nothing in DFT. The path has a hump, at which no saddle was found."]}}], "rates": {"about": "Rates are by transition-state theory, from each named method's energies on r²SCAN+rVV10's structures, with a value for each temperature. The spread is the range of the methods' logarithms. rev-vdW-DF2 and optB88-vdW are close kin, so their agreement shows little. Gases are ideal, with their translation, rigid rotation, symmetry number and spin. Calculated vibrations are r²SCAN+rVV10's harmonic ones, of the whole molecule and of the surface's light atoms that it engages. A small imaginary one counts as real, and any under 50 cm⁻¹ is raised to that. Every site is taken to cover 0.2 nm², to match the calculated one, to ignore its neighbours and to trap each molecule that strikes it while it's empty. Desorption follows from that by detailed balance. “At once” marks a constant over kT/h, about 10¹³ s⁻¹, where this theory fails and no spread is given. A reaction's rate is how fast an unreacted site is converted for good, if that were its only reaction. A product can fall back until its by-product leaves, or until a further step uses it up, which is assumed to take a second. Only the time that a site spends unreacted is counted, so a rate can exceed that step's. The rate includes the wait for a molecule, so it can't exceed the collisions, and methods that all reach that limit may still differ on the barrier. Tunnelling, other conformers and a weakly bound molecule's free gliding are left out, so the spread isn't the whole error. These are single steps on an ideal face, and not rates of growth.", "celsius": [150, 250, 350, 450], "gas_pressure_Pa": 10, "log10_collisions_with_a_site_per_second": [4.1, 4.1, 4.0, 4.0], "the_whole_molecule": {"vibrations": "calculated", "entropy_of_adsorption_J_per_mol_K_at_250_C_and_1_bar": -217, "desorption": {"log10_prefactor_per_second_at_250_C": 19.2, "arrhenius_activation_energy_eV_at_250_C": {"r²SCAN+rVV10": 0.74, "rev-vdW-DF2": 0.66, "optB88-vdW": 1.11, "HSE06-D3(BJ)": 0.9, "ωB97M-V": 0.86}, "log10_rate_constant_per_second": {"r²SCAN+rVV10": [10.4, 12.1, "at once", "at once"], "rev-vdW-DF2": [11.3, 12.8, "at once", "at once"], "optB88-vdW": [6.0, 8.5, 10.2, 11.4], "HSE06-D3(BJ)": [8.4, 10.5, 11.9, 12.8], "ωB97M-V": [8.8, 10.8, 12.2, 13.1], "spread": [5.3, 4.3, null, null]}}, "log10_share_of_sites_taken_if_it_did_not_react": {"r²SCAN+rVV10": [-6.3, -8.0, -9.2, -10.0], "rev-vdW-DF2": [-7.2, -8.8, -9.8, -10.5], "optB88-vdW": [-1.9, -4.5, -6.2, -7.4], "HSE06-D3(BJ)": [-4.3, -6.4, -7.9, -8.9], "ωB97M-V": [-4.7, -6.8, -8.1, -9.1], "spread": [5.3, 4.3, 3.6, 3.1]}}, "reactions": [{"equation": "Hf(NEtMe)₄ → Hf(NEtMe)₃* + NEtMe*, opening one of the face's Si–O bonds", "vibrations": "calculated", "over_its_transition_state_from_the_bound_molecule": {"log10_prefactor_per_second_at_250_C": 7.2, "arrhenius_activation_energy_eV_at_250_C": {"r²SCAN+rVV10": 1.68, "rev-vdW-DF2": 1.76, "optB88-vdW": 1.79, "HSE06-D3(BJ)": 1.86, "ωB97M-V": 1.55}, "log10_rate_constant_per_second": {"r²SCAN+rVV10": [-12.9, -9.0, -6.4, -4.6], "rev-vdW-DF2": [-13.8, -9.8, -7.1, -5.1], "optB88-vdW": [-14.1, -10.1, -7.3, -5.3], "HSE06-D3(BJ)": [-15.0, -10.8, -7.9, -5.8], "ωB97M-V": [-11.3, -7.8, -5.4, -3.6], "spread": [3.7, 3.0, 2.5, 2.2]}}, "log10_reverse_rate_constant_per_second": {"r²SCAN+rVV10": [-6.2, -3.2, -1.2, 0.2], "rev-vdW-DF2": [-6.7, -3.6, -1.5, 0.0], "optB88-vdW": [-7.8, -4.5, -2.3, -0.7], "HSE06-D3(BJ)": [-8.2, -4.9, -2.6, -1.0], "ωB97M-V": [-5.9, -3.0, -1.0, 0.4], "spread": [2.3, 1.9, 1.6, 1.4]}, "log10_chance_that_a_colliding_molecule_reacts_before_it_leaves": {"r²SCAN+rVV10": [-23.2, -21.1, -19.7, -19.0], "rev-vdW-DF2": [-25.1, -22.6, -20.9, -19.9], "optB88-vdW": [-20.1, -18.6, -17.5, -16.8], "HSE06-D3(BJ)": [-23.4, -21.3, -19.8, -18.7], "ωB97M-V": [-20.2, -18.6, -17.6, -17.3], "spread": [5.0, 4.0, 3.4, 3.1]}, "log10_rate_per_site_per_second": {"r²SCAN+rVV10": [-19.1, -17.0, -15.6, -15.0], "rev-vdW-DF2": [-21.0, -18.5, -16.9, -15.9], "optB88-vdW": [-16.0, -14.5, -13.5, -12.8], "HSE06-D3(BJ)": [-19.3, -17.2, -15.7, -14.7], "ωB97M-V": [-16.1, -14.6, -13.6, -13.3], "spread": [5.0, 4.0, 3.4, 3.1]}}]}, "run_times": ["placing of the adsorbate's starts, by geometry alone: 13 s on 4 vCPUs (Intel Xeon).", "relaxations with a learned potential, and not DFT, 2 runs (162 atoms): 3 to 74 s each on one shared H100.", "anneals by molecular dynamics, and relaxations with a learned potential, and not DFT, 2 runs (162 atoms): 43 to 77 s each on one shared H100.", "search for poses with the learned potential PET-MAD-S 1.6.0 and D3 (162 atoms): 2,120 s on 16 vCPUs (Intel Xeon).", "r²SCAN+rVV10 relaxation, with the learned potential PET-MAD choosing the steps, 11 runs (113 to 162 atoms): 54 to 353 s each on 16 vCPUs (AMD EPYC, Intel Xeon).", "r²SCAN+rVV10 single point, with a search for lower electronic states, 9 runs (113 to 162 atoms): 64 to 317 s each on 16 vCPUs (AMD EPYC, Intel Xeon).", "r²SCAN+rVV10 relaxation of a molecule in the DFT code, with the learned potential PET-MAD choosing the steps (49 atoms): 53 s on 16 vCPUs (AMD EPYC).", "r²SCAN+rVV10 single point of a molecule in the DFT code, with a search for lower electronic states (49 atoms): 85 s on 16 vCPUs (AMD EPYC).", "search for the step's paths with the learned potential PET-MAD and D3(BJ) (162 atoms): 13,977 s on 16 vCPUs (AMD EPYC).", "first guesses at the step's saddles with the learned potential PET-MAD and D3(BJ) (162 atoms): 706 s on 16 vCPUs (Intel Xeon).", "searches for saddles and their ends with a learned potential, and not DFT, 3 runs (162 atoms): 49 to 528 s each on one shared H100.", "turning groups about their bonds, with no energies: 4 s on 4 vCPUs (AMD EPYC).", "checks of the proposed structures with the learned potential PET-MAD and D3(BJ) (162 atoms): 506 s on 8 vCPUs (AMD EPYC).", "r²SCAN+rVV10 search for saddles and their ends in the DFT code, with the learned potential PET-MAD choosing the steps (162 atoms): 6,167 s on 32 vCPUs (Intel Xeon).", "rev-vdW-DF2 single point, with a search for lower electronic states, 3 runs (113 to 162 atoms): 74 to 155 s each on 16 vCPUs (AMD EPYC, Intel Xeon).", "optB88-vdW single point, with a search for lower electronic states, 3 runs (113 to 162 atoms): 77 to 328 s each on 16 vCPUs (AMD EPYC, Intel Xeon).", "HSE06-D3(BJ) single point, with a search for lower electronic states, 3 runs (113 to 162 atoms): 349 to 766 s each on 16 vCPUs (Intel Xeon).", "a run of the DFT code that needed more memory, 2 runs (162 atoms): 496 to 1,380 s each on 16 vCPUs (AMD EPYC, Intel Xeon).", "ωB97M-V single point, with a search for lower electronic states (162 atoms): 3,349 s on 32 vCPUs (Intel Xeon).", "rev-vdW-DF2 single point of a molecule in the DFT code, with a search for lower electronic states (49 atoms): 31 s on 16 vCPUs (AMD EPYC).", "optB88-vdW single point of a molecule in the DFT code, with a search for lower electronic states (49 atoms): 30 s on 16 vCPUs (AMD EPYC).", "HSE06-D3(BJ) single point of a molecule in the DFT code, with a search for lower electronic states (49 atoms): 14 s on one H200.", "ωB97M-V single point of a molecule in the DFT code, with a search for lower electronic states (49 atoms): 20 s on one H200.", "ωB97M-V single point, with a search for lower electronic states, 2 runs (113 to 162 atoms): 999 to 1,352 s each on 16 vCPUs (AMD EPYC, Intel Xeon).", "rev-vdW-DF2 single points on 3 structures in the DFT code, with a search for lower electronic states (162 atoms): 290 s on 16 vCPUs (AMD EPYC).", "optB88-vdW single points on 3 structures in the DFT code, with a search for lower electronic states (162 atoms): 191 s on 16 vCPUs (AMD EPYC).", "HSE06-D3(BJ) single points on 3 structures in the DFT code, with a search for lower electronic states (162 atoms): 1,374 s on 16 vCPUs (AMD EPYC).", "ωB97M-V single points on 3 structures in the DFT code, with a search for lower electronic states (162 atoms): 4,079 s on 32 vCPUs (Intel Xeon).", "r²SCAN+rVV10 force constants by finite differences in the DFT code, 16 runs (49 to 162 atoms): 559 to 3,893 s each on 16 vCPUs (AMD EPYC, Intel Xeon)."]}